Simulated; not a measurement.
{"formula": "Sc4Ni3Zn", "space_group": "P4/mmm", "property": "surface energy and work function", "of": {"face": "(1 0 1)", "termination": "half a plane of NiZn, with 2 Sc at 0.92 Å beneath it as cut"}, "method": {"name": "r²SCAN on a slab", "program": "dft", "known_error": "In our r²SCAN tests, work functions were 0.2 eV too low on average and up to 0.7 (37 faces of 16 crystals), and five elements' mean surface energies within 21% of measurement; compounds' are untested."}, "notes": ["The slab has no spin, so any moment that Ni would take up at the face is left out.", "The surface stress is rough: in our test on one face of a metal, it went from 0.8 to 1.9 N/m with the mesh and the thickness.", "The cut leaves half of one plane on each side, and a face that ends in a whole plane can have very different values.", "The cut breaks 22.7 Sc–Ni (2.73 to 2.80 Å), 17.0 Sc–Sc (3.12 to 3.33 Å), 11.3 Sc–Zn (2.80 Å), 8.5 Ni–Ni (3.18 to 3.23 Å) and 8.5 Ni–Zn (3.18 to 3.23 Å) bonds per nm², for the two new faces together.", "The slab is bare and stoichiometric. A learned potential (PET-OMat) chose its cut and starting positions, from which r²SCAN relaxed it. A reconstruction may have been missed, and no other thickness was tried."], "values": {"surface_energy_J_per_m2": 1.56, "work_function_eV": 3.27, "tensile_surface_stress_averaged_over_directions_N_per_m": 2.1, "outer_atoms_move_out_from_slab_middle_A": {"Zn": -0.15, "Ni": -0.59}}, "structure": {"cell": {"a": 4.491, "c": 6.452}, "sites": [["Sc", "4i", 0, 0.5, 0.2418], ["Ni", "1a", 0, 0, 0], ["Ni", "1b", 0, 0, 0.5], ["Ni", "1c", 0.5, 0.5, 0], ["Zn", "1d", 0.5, 0.5, 0.5]], "relaxed_in": "r²SCAN", "starting_structure": "a calculated one from the Alexandria database", "slab": {"atoms": 48, "thickness_A": 11.1, "surface_cell": {"a": 7.86, "b": 8.98, "gamma": 90.0}}}, "ground_state": {"method": "r²SCAN", "program": "dft", "energy_above_hull_meV_per_atom": 19, "magnetic_order": "none"}, "notes_on_the_results": {"notes": ["Another cut of this face gives 1.6 J/m², as the mean of its two sides.", "Another cut of this face gives 1.53 J/m²."]}, "run_times": {"this_property": ["The learned potential PET-OMat, first guess at the structure, which DFT may not use (8 atoms): 8 s on 4 vCPUs (Intel Xeon).", "The learned potential PET-OMat, screening and relaxations of candidate slabs, 4 runs (at most 112 atoms): from 29 s (1 face) to 5.0 min (13 faces) on 16 vCPUs, summing to 7.1 min.", "r²SCAN relaxation in a fixed cell, 5 runs (cell with vacuum): from 15 s (16 atoms, 81 k-points, 4 steps) to 2.6 min (48 atoms, 25 k-points, 7 steps) on 16 vCPUs (AMD EPYC), summing to 5.7 min.", "r²SCAN single point, 5 runs: from 29 s (16 atoms, 882 k-points) to 3.0 min (48 atoms, 49 k-points, cell with vacuum) on 16 vCPUs (AMD EPYC), summing to 6.4 min.", "r²SCAN single point, 4 runs: from 17 s (8 atoms, 1,859 k-points) to 45 s (8 atoms, 1,638 k-points) on 4 vCPUs (AMD EPYC), summing to 2.3 min.", "Together these used 5.3 vCPU-hours.", "These runs were for 5 cuts of its faces together."]}}